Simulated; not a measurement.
{"formula": "Pd8Sn2B", "space_group": "Immm", "property": "electric field gradients and quadrupole couplings", "method": {"name": "r²SCAN", "program": "our DFT code", "known_error": "In our tests on 74 crystals, 83 quadrupole couplings of various elements lay typically 10% from the measured ones, and within 25% four times in five, though small ones can be far off."}, "notes": ["The gradients are for atoms at rest. Vzz is the tensor's principal value of largest size. A coupling is the size of eQVzz/h, for the isotope's tabulated quadrupole moment Q (Stone, IAEA, INDC(NDS)-0833, 2021). A site's number counts its element's sites in the structure's order.", "Spin–orbit coupling is left out, which can move the gradients at and beside Sn. In our tests it moved some heavy elements' by next to nothing, and Bi's in Bi₂Se₃ by over half."], "caution": "Some of these results are doubtful; see the notes after them.", "values": {"sites": {"Pd1": {"Vzz_1e21_V_per_m2": -2.38, "asymmetry": 0.57, "isotope": "105Pd", "quadrupole_coupling_size_MHz": 37.9, "highest_NQR_line_MHz": 10.8}, "Pd2": {"Vzz_1e21_V_per_m2": -3.24, "asymmetry": 0.79, "isotope": "105Pd", "quadrupole_coupling_size_MHz": 51.7, "highest_NQR_line_MHz": 14.2}, "Pd3": {"Vzz_1e21_V_per_m2": 1.84, "asymmetry": 0.53, "isotope": "105Pd", "quadrupole_coupling_size_MHz": 29.4, "highest_NQR_line_MHz": 8.39}, "Sn": {"Vzz_1e21_V_per_m2": -4.71, "asymmetry": 0.6}, "B": {"Vzz_1e21_V_per_m2": 1.64, "asymmetry": 0.22, "Vzz_axis": "along a", "isotope": "11B", "quadrupole_coupling_size_MHz": 1.61, "highest_NQR_line_MHz": 0.813}}}, "structure": {"cell": {"a": 4.565, "b": 5.629, "c": 13.05}, "sites": [["Pd", "4g", 0, 0.2433, 0], ["Pd", "4i", 0, 0, 0.1933], ["Pd", "8l", 0, 0.252, 0.381], ["Sn", "4j", 0.5, 0, 0.3184], ["B", "2b", 0, 0.5, 0.5]], "relaxed_in": "r²SCAN", "starting_structure": "a calculated one from the Alexandria database"}, "ground_state": {"method": "r²SCAN", "program": "our DFT code", "energy_above_hull_meV_per_atom": 77, "magnetic_order": "none"}, "notes_on_the_results": {"notes": ["By Löwdin's projections, B's p orbital along the axis of Vzz holds 0.68 electrons, and the two across it 0.85 each on average. These counts move charge from anions to cations, so they compare only between sites with like neighbours, and to about 0.03 electron. In our tests an imbalance of under 0.2 electron followed the gradient poorly.", "The gradient at Pd1, Pd2 and Pd3 is what is left of large parts that cancel. In our repeats of gradients over 0.3 × 10²¹ V/m² that passed our other checks, our DFT code's and VASP's sizes differed by over a quarter at 3 of 36 sites of Pd and 12 of 55 of Pt.", "At Pd1, Pd2, Pd3 and Sn, a coarser mesh of k-points may change the gradient by up to a quarter, or by 0.04 × 10²¹ V/m² where it is small."]}, "run_times": {"this_property": ["Our DFT code, r²SCAN single point with electric field gradients (11 atoms, 1,125 k-points): 21 s on 16 vCPUs (Intel Xeon).", "Our DFT code, r²SCAN single point with electric field gradients (11 atoms, 540 k-points): 44 s on 4 vCPUs (Intel Xeon).", "Our DFT code, r²SCAN single point (11 atoms, 540 k-points): 77 s on 4 vCPUs (Intel Xeon).", "Together these used 14 vCPU-minutes."]}}